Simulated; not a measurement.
{"formula": "CaYbH2Cl2", "space_group": "P4mm", "property": "spin–orbit splittings at the band edges", "method": {"name": "r²SCAN with spin–orbit coupling", "program": "dft", "known_error": "In our tests on 11 semiconductors with no atom heavier than tellurium, r²SCAN's split-off energies were typically 5% under the measured ones (in Carrier and Wei, arXiv:cond-mat/0403409), while its gaps are usually too narrow, and its spin splittings have had only one test against measurement (Sakano et al., arXiv:1205.3005)."}, "notes": ["The bands, and so the gap, were made self-consistent with spin–orbit coupling, with no atom moved.", "Coordinates of k are in the reciprocal axes of the conventional cell.", "The remaining notes are on the crystal's structure and ground state.", "r²SCAN binds trivalent Yb too weakly, by about 0.6 eV for each Yb atom beyond its usual error, and divalent YbCl₂ by 0.4, in our tests against measurement.", "r²SCAN puts ytterbium's filled 4f states too high, so the real gap may be much wider than r²SCAN's.", "The ground state's two gaps alone don't show whether spin–orbit coupling has inverted the bands.", "With spin–orbit coupling a gap in r²SCAN is usually too narrow, unless the bands are inverted, so it needn't be nearer the real one than the gap without."], "caution": "Some of these results are doubtful; see the notes after them.", "structure": {"cell": {"a": 3.781, "c": 6.89}, "sites": [["Ca", "1a", 0, 0, 0], ["Yb", "1b", 0.5, 0.5, 0.3836], ["H", "2c", 0.5, 0, 0.1946], ["Cl", "1a", 0, 0, 0.5381], ["Cl", "1b", 0.5, 0.5, 0.8422]], "relaxed_in": "r²SCAN", "starting_structure": "a calculated one from the Open Quantum Materials Database"}, "values": {"r²SCAN_gap_without_the_coupling_eV": 0.55, "r²SCAN_gap_with_the_coupling_eV": 0.16, "valence_top_at": "near k = (0.29, 0, 0.5)", "conduction_bottom_at": "near k = (0.01, 0, 0.5)", "valence_spin_splitting_meV": 25, "conduction_spin_splitting_meV": 6, "conduction_spin_splitting_coefficient_α_eV_Å": 0.18}, "ground_state": {"method": "r²SCAN", "program": "dft", "energy_above_hull_meV_per_atom": 4, "magnetic_order": "none"}, "notes_on_the_results": {"notes": ["r²SCAN's gap with the coupling, 0.16 eV, is well under HSE06's, 2.63, which can make the spin splittings many times too large.", "Without the coupling, neither edge is a threefold level that lies clear of the other bands, so no split-off energy is given.", "Spins at the valence edge: the band's two branches lie 25 meV apart. The edge is a valley away from the k-points at which time reversal makes them meet, so it has no linear coefficient.", "Spins at the conduction edge: the band's two branches lie 6.3 meV apart. The edge lies 0.017 Å⁻¹ from Z, where time reversal makes them meet, and 1.5 meV lower than the band there. Near Z they part by 2αk, with a linear coefficient α of 0.18 eV Å across [0 0 1] and next to nothing along it. The spins circle round the point at right angles to k, in Rashba's pattern. Their component along any one axis makes up at most 50% of their squared length, with each direction of k weighted by its splitting squared. Rashba's pattern makes up 100% of the spins' squared length, with the same weights."]}, "run_times": {"this_property": ["r²SCAN+SOC single point with band energies (6 atoms, 150 k-points, with a search for the band edges over many further k-points): 6 s on 16 vCPUs (AMD EPYC)."]}}